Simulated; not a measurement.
{"formula": "Au2InTe3", "space_group": "Cc", "property": "orbital make-up of the electronic states", "method": {"name": "r²SCAN+rVV10, with Löwdin's projections of the states", "program": "our DFT code", "known_error": "In our tests on 61 crystals, our DFT code and VASP agreed within 0.05 eV on a centre and 1 point on a share nine times in ten, but another choice of orbitals often changes a share by 10 to 60% of itself, and typically moves a centre by 0.1 eV, or by 0.3 for an early metal's d and 0.7 for a metal's p."}, "notes": ["Our DFT code projects the states on free atoms' orbitals, made orthogonal by Löwdin's method, and our own script averages over energy, so counts and shares are approximate.", "A shell's centre is the mean energy of the middle 80% of its filled states, over all its element's atoms, and its marks are the means around their 10% and 90% points. Its count includes its share of the bonds, so a formally empty shell has one too.", "Energies are from the Fermi level, and states are counted down to −12 eV, or −17 for In 5s, In 5p, Te 5s and Te 5p. A shell may have gaps between its marks, so its centre is a mean and needn't be a level. Weight in a distant band can pull a mark far out, and the centre too.", "Densities of states are of both spins, and are converged to about 5%, except beside narrow peaks and in dips. Those at the Fermi level are averaged over about 0.1 eV, so beside a steep edge they take in its tail.", "The rest of the states lies in shells that aren't named, such as most elements' outer s, or in no orbital, as between the atoms. Most metals' empty p shells aren't projected on, so their neighbours' counts and shares take in part of that weight.", "These states are calculated without spin–orbit coupling, which would split Au 5d, In 5p and Te 5p."], "structure": {"cell": {"a": 7.762, "b": 13.403, "c": 7.712, "beta": 109.47}, "sites": [["Au", "4a", 0, 0.0811, 0], ["Au", "4a", 0.0179, 0.2536, 0.5054], ["In", "4a", 0.0226, 0.4125, 0.0177], ["Te", "4a", 0.3776, 0.0865, 0.1275], ["Te", "4a", 0.3848, 0.2586, 0.6372], ["Te", "4a", 0.4053, 0.4134, 0.1338]], "relaxed_in": "r²SCAN+rVV10", "starting_structure": "a calculated one from the Alexandria database"}, "values": {"filled_shells": {"Au 5d": {"electrons_per_atom": 9.7, "centre_eV": -4.13, "lower_mark_eV": -5.3, "upper_mark_eV": -1.9}, "In 5s": {"electrons_per_atom": 1.2, "centre_eV": -6.06, "lower_mark_eV": -11.0, "upper_mark_eV": -2.5}, "In 5p": {"electrons_per_atom": 1.7, "centre_eV": null, "lower_mark_eV": null, "upper_mark_eV": -1.2}, "Te 5s": {"electrons_per_atom": 1.8, "centre_eV": -11.63, "lower_mark_eV": -12.2, "upper_mark_eV": -6.8}, "Te 5p": {"electrons_per_atom": 4.4, "centre_eV": -3.16, "lower_mark_eV": -5.7, "upper_mark_eV": -0.6}}, "states_at_the_fermi_level_per_eV_per_atom": 0.38, "mean_states_per_eV_per_atom_in_ranges_from_the_fermi_level": {"−1.5 to 0 eV": 0.62, "−0.3 to 0 eV": 0.41, "0 to 0.3 eV": 0.35, "0 to 1.5 eV": 0.13}, "shares_at_the_fermi_level_percent": {"Te 5p": 67, "Au 5d": 23, "In 5p": 3, "Te 5s": 1, "In 5s": 1, "the rest": 5}, "states_at_the_fermi_level_per_eV_per_atom_of_its_element": {"Au 5d": 0.26, "In 5s": 0.017, "In 5p": 0.067, "Te 5s": 0.009, "Te 5p": 0.5}}, "ground_state": {"method": "r²SCAN+rVV10", "program": "our DFT code", "energy_above_hull_meV_per_atom": 71, "magnetic_order": "none"}, "notes_on_the_results": {"notes": ["Part of In 5p lies far down, among the s bands, which pull its lower mark down to −11.7 eV, and can pull its centre too, which comes out at −4.70 eV, so neither is given as a value.", "Within 1.5 eV of the Fermi level the density of states, per eV and atom and averaged over about 0.1 eV, is highest (0.75) at −1.40 eV. It stays above half of that from −2.98 to +0.03 eV, which reaches beyond those 1.5 eV. Within 1.5 eV of the Fermi level it is lowest (0.002) at +0.95 eV."]}, "run_times": {"this_property": ["Our DFT code, r²SCAN+rVV10 single point with density of states (12 atoms, 180 k-points, 900-point k-mesh for the density of states): 2.0 min on 16 vCPUs (AMD EPYC)."]}}